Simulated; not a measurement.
{"formula": "La4Pd3Sb8", "space_group": "P-4m2", "property": "orbital make-up of the electronic states", "method": {"name": "r²SCAN+rVV10, with Löwdin's projections of the states", "program": "our DFT code", "known_error": "In our tests on 61 crystals, our DFT code and VASP agreed within 0.05 eV on a centre and 1 point on a share nine times in ten, but another choice of orbitals often changes a share by 10 to 60% of itself, and typically moves a centre by 0.1 eV, or by 0.3 for an early metal's d and 0.7 for a metal's p."}, "notes": ["Our DFT code projects the states on free atoms' orbitals, made orthogonal by Löwdin's method, and our own script averages over energy, so counts and shares are approximate.", "A shell's centre is the mean energy of the middle 80% of its filled states, over all its element's atoms, and its marks are the means around their 10% and 90% points. Its count includes its share of the bonds, so a formally empty shell has one too.", "Energies are from the Fermi level, and states are counted down to −12 eV, or −17 for La 5d, Sb 5s and Sb 5p. A shell may have gaps between its marks, so its centre is a mean and needn't be a level. Weight in a distant band can pull a mark far out, and the centre too.", "Densities of states are of both spins, and are converged to about 5%, except beside narrow peaks and in dips. Those at the Fermi level are averaged over about 0.1 eV, so beside a steep edge they take in its tail.", "The rest of the states lies in shells that aren't named, such as most elements' outer s, or in no orbital, as between the atoms. Most metals' empty p shells aren't projected on, so their neighbours' counts and shares take in part of that weight.", "The d shell of La is wide enough to take in part of the neighbours' states, so its weight in the filled states and at the Fermi level can be too high.", "The f shell of La is empty in the free atom, so its count is mixed in from other states, and its weight in the filled states and at the Fermi level depends much on the projection.", "These states are calculated without spin–orbit coupling, which would split Sb 5p."], "structure": {"cell": {"a": 4.488, "c": 20.042}, "sites": [["La", "2g", 0, 0.5, 0.1267], ["La", "2g", 0, 0.5, 0.6181], ["Pd", "1a", 0, 0, 0], ["Pd", "1b", 0.5, 0.5, 0], ["Pd", "1c", 0.5, 0.5, 0.5], ["Sb", "2e", 0, 0, 0.2528], ["Sb", "2f", 0.5, 0.5, 0.2535], ["Sb", "2g", 0, 0.5, 0.4335], ["Sb", "2g", 0, 0.5, 0.9271]], "relaxed_in": "r²SCAN+rVV10", "starting_structure": "a calculated one from the Alexandria database"}, "values": {"filled_shells": {"La 5d": {"electrons_per_atom": 2.2, "centre_eV": -2.39, "lower_mark_eV": null, "upper_mark_eV": -0.4}, "La 4f": {"electrons_per_atom": 0.2, "centre_eV": -1.57, "lower_mark_eV": -5.1, "upper_mark_eV": -0.2}, "Pd 4d": {"electrons_per_atom": 9.3, "centre_eV": -3.3, "lower_mark_eV": -4.5, "upper_mark_eV": -1.5}, "Sb 5s": {"electrons_per_atom": 1.6, "centre_eV": -9.2, "lower_mark_eV": -10.5, "upper_mark_eV": -5.1}, "Sb 5p": {"electrons_per_atom": 3.4, "centre_eV": -2.52, "lower_mark_eV": -5.1, "upper_mark_eV": -0.6}}, "states_at_the_fermi_level_per_eV_per_atom": 0.63, "mean_states_per_eV_per_atom_in_ranges_from_the_fermi_level": {"−1.5 to 0 eV": 0.74, "−0.3 to 0 eV": 0.6, "0 to 0.3 eV": 0.51, "0 to 1.5 eV": 0.34}, "shares_at_the_fermi_level_percent": {"Sb 5p": 47, "La 5d": 25, "Pd 4d": 17, "La 4f": 5, "Sb 5s": 2, "the rest": 3}, "states_at_the_fermi_level_per_eV_per_atom_of_its_element": {"La 5d": 0.59, "La 4f": 0.12, "Pd 4d": 0.55, "Sb 5s": 0.028, "Sb 5p": 0.56}}, "ground_state": {"method": "r²SCAN+rVV10", "program": "our DFT code", "energy_above_hull_meV_per_atom": 24, "magnetic_order": "none"}, "notes_on_the_results": {"notes": ["Part of La 5d lies far down, among the s bands, which pull its lower mark down to −7.9 eV, so that isn't given as a value.", "Within 1.5 eV of the Fermi level the density of states, per eV and atom and averaged over about 0.1 eV, is highest (0.95) at −1.00 eV. Within 1.5 eV of the Fermi level it is lowest (0.21) at the upper end of that range."]}, "run_times": {"this_property": ["Our DFT code, r²SCAN+rVV10 single point with density of states (15 atoms, 192 k-points, 900-point k-mesh for the density of states): 1.8 min on 16 vCPUs (AMD EPYC)."]}}